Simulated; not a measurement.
{"formula": "Ba2La2MnW2O12", "space_group": "R-3m", "property": "band gap", "method": {"name": "HSE06, without phonons or spin–orbit coupling, but for the values that name the coupling", "program": "dft", "known_error": "In our tests on 44 magnetic insulators of 3d metals, HSE06 missed the measured gap, mostly an edge of absorption, by 0.7 eV on average, and was usually too wide."}, "notes": ["Whether the gap is direct is judged in the zone of the magnetic cell, which is twice as large as the crystal's primitive cell and folds its bands.", "That is with the moments along c, and is only an estimate, since a magnet's band edges may be other states in the two methods.", "The remaining notes are on the crystal's structure and ground state.", "r²SCAN+U can choose the wrong magnetic order, or give one to a crystal that really has none."], "structure": {"cell": {"a": 5.72, "c": 27.397}, "sites": [["Ba", "6c", 0, 0, 0.1335], ["La", "6c", 0, 0, 0.2942], ["Mn", "3a", 0, 0, 0], ["W", "6c", 0, 0, 0.4202], ["O", "18h", 0.1517, 0.8483, 0.6277], ["O", "18h", 0.1656, 0.8344, 0.4513]], "relaxed_in": "r²SCAN+U (U = 1.7 eV on Mn and 3 eV on W)", "starting_structure": "a calculated one from the Materials Project"}, "values": {"band_gap_eV": 2.49, "gap_type": "direct", "least_direct_gap_eV": 2.49, "band_gap_with_spin_orbit_eV": 2.46, "sizes_of_the_largest_moments_within_atomic_spheres_μB": {"Mn": 4.12}}, "ground_state": {"method": "r²SCAN+U", "program": "dft", "energy_above_hull_meV_per_atom": 41, "band_gap_eV": 1.71, "band_gap_with_spin_orbit_eV": 1.68, "magnetic_order": "antiferromagnetic"}, "notes_on_the_results": {"notes": ["The gap with spin–orbit coupling is HSE06's, less the 0.03 eV that the coupling takes from the gap in r²SCAN+U on this structure."]}, "run_times": {"this_property": ["HSE06 single point with band energies (38 atoms, 18 k-points, bands at 4 k-points, spin-polarised): 9.0 min on 32 vCPUs (Intel Xeon)."]}}